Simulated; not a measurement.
{"material": "amorphous Sn₆₄Si₂₄Ga₁₂ oxide", "family": "amorphous oxide semiconductors", "design": {"base": "Sn", "second": "Ga", "second_percent": 12, "third": "Si", "third_percent": 24, "fourth": null, "fourth_percent": 0}, "nominal_atomic_percent": {"Ga": 4.08, "O": 65.99, "Si": 8.16, "Sn": 21.77}, "method": "One cell of this glass, which learned potentials quenched from the melt and DFT then relaxed. One cell's values scatter about the glass's. Springs kept the hot anions from pairing. So fast a quench leaves more disorder than a real glass has, and the composition may really crystallise or unmix. VASP then calculated the cells in r²SCAN+rVV10 at one k-point, without spin. A cell counts as relaxed if no force is over 0.15 eV/Å. A learned potential proposes how the ions follow a strain or a field, and directions in which it slides are pinned. That can leave one cell's modulus a fifth too high. The moduli are Voigt's averages, an upper bound. Neighbours are counted within 1.32 times the cation's usual distance to its three nearest anions, and their means are over the cations. The mean bond length averages each kind of bond's median. The formation energy is from the elements' crystals and molecules, whose runs had their own cutoff and k-meshes, with no correction. The electrons' responses are plain r²SCAN's. ε∞ is from our DFT code, by perturbation theory on a 3×3×3 mesh, with the cells as VASP had relaxed them. The ions' part of κ is VASP's, with Born charges from a finite field at one k-point. The spectrum is VASP's, of independent electrons on a 3×3×3 mesh, with the empty bands raised by HSE06's shift. Tauc's line is fitted where α is 30,000 to 200,000 per cm, and no gap is given where it ends well below the cells' lowest transitions. The index is at 633 nm, from our DFT code's ε∞, with that spectrum's dispersion.", "check_against_measurements": {"summary": "Against measurements on dense films and bulk glasses of oxides and oxynitrides, this method's mean error, and its root-mean-square error in a change, were: density 1% low and 5% (45 cases); Young's modulus 18% low and 21% (29 cases); index 1% high and 3% (34 cases); dielectric constant κ 3% low and 37% (76 cases); Tauc gap 13% low and 23% (31 cases, and 1 with no value). Over amorphous materials of all sorts, they were 1% high and 2% for 50 bond lengths, and 1% high and 13% for 53 coordination numbers. No formation energy or thermal conductivity was compared. Those cases had ε∞ from VASP's finite field at one k-point, so the index and κ with our DFT code's ε∞ haven't been compared with measurements.", "properties": {"density": {"bar": "met", "least_change_taken_as_resolved": "12%"}, "Young's modulus": {"bar": "missed, with an error in a change of 21% (23% among films), against a bar of 11% and 64% for predicting no change", "least_change_taken_as_resolved": "26%"}, "refractive index": {"bar": "missed, with an error in a change of 4.1% among films, against a bar of 3.5% and 19% for predicting no change", "least_change_taken_as_resolved": "7%"}, "dielectric constant κ": {"bar": "missed, with an error in a change of 37% (45% among films), against a bar of 15% and 90% for predicting no change", "least_change_taken_as_resolved": "57%"}, "mean bond length": {"bar": "missed, with an error in a change of 2.7% among films, against a bar of 2% and 22% for predicting no change", "least_change_taken_as_resolved": "4%"}, "mean coordination number": {"bar": "missed, with an error in a change of 13% (15% among films), against a bar of 10% and 69% for predicting no change", "least_change_taken_as_resolved": "17%"}}}, "atoms_in_the_cell": {"Ga": 4, "O": 66, "Si": 8, "Sn": 22}, "density_g_per_cm3": 5.168, "youngs_modulus_gpa": 94.682, "mean_coordination": 5.118, "mean_bond_length_angstrom": 1.958, "formation_energy_ev_per_atom": -1.996, "static_dielectric_constant": 10.571, "refractive_index": 1.916, "tauc_gap_ev": 2.746, "bulk_modulus_gpa": 72.572, "shear_modulus_gpa": 36.912, "electronic_dielectric_constant": 3.536, "hse06_gap_between_levels_at_gamma_ev": 2.351, "failures": [], "structure_from_the_learned_potential": {"cubic_cell_side_angstrom": 11.049, "positions_angstrom": {"Ga": [[7.504, 2.321, 4.727], [6.411, 5.112, 6.175], [4.945, 9.745, 2.029], [6.042, 6.725, 3.121]], "O": [[3.106, 4.026, 3.15], [9.803, 0.402, 10.531], [4.071, 9.027, 0.659], [7.086, 3.996, 8.032], [1.061, 0.959, 9.601], [7.21, 0.578, 4.181], [7.501, 9.32, 10.612], [8.584, 6.715, 9.066], [6.888, 9.745, 2.058], [4.713, 5.117, 9.901], [3.824, 7.961, 6.941], [0.366, 8.698, 3.437], [0.688, 3.269, 3.875], [3.221, 3.142, 8.972], [4.858, 4.959, 7.239], [3.112, 7.18, 9.999], [9.438, 0.187, 2.513], [9.406, 0.548, 7.403], [1.049, 0.227, 2.346], [10.978, 3.095, 6.806], [10.479, 5.706, 4.508], [9.392, 2.8, 9.762], [0.631, 10.411, 7.397], [7.044, 6.811, 6.592], [3.988, 10.474, 3.424], [4.314, 2.94, 1.377], [9.028, 8.352, 5.754], [4.799, 1.747, 7.696], [3.634, 0.822, 10.685], [6.974, 2.862, 2.921], [2.282, 5.615, 8.169], [7.643, 7.073, 3.952], [7.561, 0.969, 9.115], [7.786, 1.601, 0.6], [7.814, 4.073, 5.515], [2.838, 1.801, 4.386], [0.774, 9.598, 0.145], [1.141, 8.516, 8.964], [9.892, 5.257, 7.522], [2.494, 9.466, 5.278], [11.034, 6.358, 10.105], [5.541, 5.341, 4.471], [10.237, 2.657, 1.381], [5.437, 0.623, 1.443], [7.658, 4.789, 10.815], [0.839, 3.841, 9.528], [2.401, 4.15, 5.714], [5.881, 7.33, 9.363], [4.846, 8.129, 3.307], [6.854, 7.355, 1.24], [7.203, 9.897, 7.68], [4.584, 11.003, 5.975], [5.45, 2.576, 5.164], [2.55, 5.112, 0.841], [9.605, 8.939, 8.728], [1.812, 2.577, 1.033], [5.462, 5.385, 1.896], [6.484, 9.036, 5.345], [7.007, 1.229, 6.565], [0.321, 0.503, 4.736], [9.259, 8.569, 1.412], [9.428, 2.428, 4.611], [3.114, 10.104, 8.702], [0.543, 7.601, 6.598], [5.689, 2.431, 10.337], [1.982, 1.67, 7.151]], "Si": [[2.826, 3.682, 1.5], [7.826, 0.332, 7.656], [4.81, 1.656, 0.365], [5.374, 1.308, 6.21], [7.52, 7.82, 5.381], [8.539, 1.444, 10.289], [7.703, 8.74, 1.039], [2.206, 3.279, 4.389]], "Sn": [[9.812, 4.239, 5.602], [6.112, 5.934, 0.033], [4.252, 6.544, 8.351], [5.285, 3.793, 3.235], [4.59, 9.231, 5.032], [10.653, 1.752, 3.087], [10.503, 7.138, 8.359], [2.177, 11.039, 3.998], [10.719, 9.792, 1.902], [2.646, 9.09, 10.451], [1.776, 5.584, 10.152], [10.578, 7.614, 4.823], [8.619, 4.65, 9.107], [2.053, 8.962, 7.184], [10.946, 10.277, 9.351], [7.544, 8.403, 8.878], [0.064, 1.097, 6.581], [0.245, 2.392, 10.806], [5.262, 3.497, 8.739], [1.816, 3.715, 7.572], [3.039, 1.091, 8.801], [7.363, 0.739, 2.272]]}}, "structure_relaxed_by_dft": {"cubic_cell_side_angstrom": 11.025, "positions_angstrom": {"Ga": [[7.497, 2.304, 4.738], [6.437, 5.125, 6.215], [4.952, 9.706, 2.022], [6.047, 6.699, 3.123]], "O": [[3.105, 4.039, 3.171], [9.758, 0.368, 10.512], [4.052, 8.985, 0.665], [7.057, 4.026, 8.008], [1.044, 0.959, 9.565], [7.178, 0.558, 4.179], [7.48, 9.252, 10.545], [8.594, 6.674, 9.091], [6.896, 9.713, 2.034], [4.663, 5.094, 9.905], [3.817, 7.946, 6.904], [0.377, 8.711, 3.411], [0.674, 3.282, 3.874], [3.191, 3.141, 8.962], [4.838, 4.961, 7.227], [3.11, 7.187, 9.972], [9.41, 0.192, 2.508], [9.39, 0.554, 7.41], [1.049, 0.245, 2.309], [10.939, 3.087, 6.798], [10.497, 5.711, 4.481], [9.376, 2.779, 9.739], [0.629, 10.391, 7.366], [7.076, 6.855, 6.629], [3.986, 10.455, 3.414], [4.294, 2.914, 1.405], [9.032, 8.388, 5.717], [4.786, 1.748, 7.685], [3.583, 0.799, 10.676], [6.968, 2.859, 2.933], [2.251, 5.624, 8.148], [7.653, 7.034, 3.969], [7.522, 0.979, 9.091], [7.754, 1.605, 0.603], [7.827, 4.077, 5.514], [2.827, 1.802, 4.36], [0.77, 9.583, 0.131], [1.146, 8.502, 8.936], [9.895, 5.256, 7.488], [2.469, 9.448, 5.248], [0.007, 6.355, 10.115], [5.551, 5.337, 4.5], [10.211, 2.661, 1.376], [5.414, 0.603, 1.45], [7.603, 4.722, 10.772], [0.817, 3.85, 9.517], [2.387, 4.146, 5.723], [5.876, 7.273, 9.326], [4.831, 8.094, 3.294], [6.844, 7.315, 1.246], [7.181, 9.872, 7.651], [4.562, 10.963, 5.983], [5.42, 2.572, 5.152], [2.549, 5.132, 0.871], [9.588, 8.896, 8.659], [1.8, 2.599, 1.044], [5.451, 5.342, 1.91], [6.461, 9.026, 5.302], [6.991, 1.243, 6.549], [0.331, 0.505, 4.711], [9.254, 8.541, 1.379], [9.421, 2.401, 4.618], [3.13, 10.084, 8.662], [0.559, 7.579, 6.57], [5.632, 2.406, 10.312], [1.972, 1.667, 7.127]], "Si": [[2.828, 3.695, 1.521], [7.802, 0.33, 7.639], [4.767, 1.635, 0.38], [5.35, 1.3, 6.198], [7.525, 7.837, 5.37], [8.51, 1.43, 10.269], [7.693, 8.7, 1.007], [2.197, 3.284, 4.39]], "Sn": [[9.823, 4.236, 5.558], [6.088, 5.896, 0.042], [4.226, 6.537, 8.33], [5.277, 3.778, 3.276], [4.56, 9.197, 5.02], [10.63, 1.751, 3.075], [10.518, 7.105, 8.351], [2.173, 11.014, 3.963], [10.69, 9.786, 1.87], [2.646, 9.1, 10.418], [1.795, 5.577, 10.147], [10.578, 7.622, 4.8], [8.618, 4.628, 9.086], [2.048, 8.949, 7.154], [10.899, 10.252, 9.306], [7.525, 8.335, 8.801], [0.06, 1.095, 6.552], [0.253, 2.387, 10.787], [5.236, 3.497, 8.728], [1.785, 3.714, 7.571], [3.035, 1.091, 8.771], [7.341, 0.738, 2.273]]}}, "run_times": ["r²SCAN response to a field in our DFT code, 4 runs (97 to 100 atoms): 27 to 33 s each on one H100."]}